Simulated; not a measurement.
{"formula": "La3MnGaS7", "space_group": "P6_3", "property": "band gap and magnetic moments under pressure", "method": {"name": "r²SCAN, from cells of slightly less and more volume with the shape and atoms relaxed, at 0 K", "program": "dft", "known_error": "In our tests of r²SCAN on nine mostly stiff crystals without moments, the gap's dE/d ln V was on average 1.0 eV from the measured one and its dE/dP 7 meV per GPa, though a soft crystal's error per GPa can be many times that, and those tests say nothing of a magnet's slopes."}, "notes": ["The remaining notes are on the crystal's structure and ground state.", "r²SCAN can choose the wrong magnetic order, or give one to a crystal that really has none."], "caution": "Some of these results are doubtful; see the notes after them.", "values": {"gap_slope_with_pressure_meV_per_GPa": 0.0, "gap_slope_with_log_volume_eV": 0.0, "least_direct_gap_slope_with_log_volume_eV": -0.25, "log_moment_slope_with_log_volume": 0.17, "hydrostatic_bulk_modulus_GPa": 58.8}, "structure": {"cell": {"a": 10.266, "c": 6.068}, "sites": [["La", "6c", 0.1394, 0.3748, 0], ["Mn", "2a", 0, 0, 0.2186], ["Ga", "2b", "1/3", "2/3", 0.5814], ["S", "2b", "1/3", "2/3", 0.2131], ["S", "6c", 0.0883, 0.2334, 0.4602], ["S", "6c", 0.1003, 0.5823, 0.7291]], "relaxed_in": "r²SCAN", "starting_structure": "a measured one from the Crystallography Open Database"}, "ground_state": {"method": "r²SCAN", "program": "dft", "energy_above_hull_meV_per_atom": 0, "band_gap_eV": 2.1, "magnetic_order": "antiferromagnetic"}, "notes_on_the_results": {"notes": ["With 2% less and more volume (steps of 0.02 in ln V), and the shape and atoms relaxed, in the same magnetic order, the pressure changes by +1.25 and −1.10 GPa, which is a bulk modulus of 58.8 GPa. Each 1% of volume changes a by 0.23% and c by 0.54%.", "The r²SCAN gap changes by −4 meV when squeezed and by −4 meV when stretched, so dE/d ln V is 0.00 eV and dE/dP is 0.0 meV per GPa. The two sides differ, so that slope is rough.", "The least direct gap changes by +1 meV when squeezed and by −9 meV when stretched, so its dE/d ln V is −0.25 eV and its dE/dP is 4.2 meV per GPa. The two sides differ, so that slope is rough.", "The integral of the spin density's size, which is 0.39 μB per atom, changes by −0.34% when squeezed and by +0.32% when stretched, so d ln m/d ln V is 0.17.", "A slope of under 1 eV in the volume is within the method's error, so even its sign is unsure.", "The remaining notes are on the crystal's structure and ground state.", "Without a U, the gap in r²SCAN of a compound with moments on an open d shell can be several times too narrow."]}, "run_times": {"this_property": ["r²SCAN relaxation in a fixed cell, 7 runs (24 atoms, 96 k-points, spin-polarised): from 46 s (1 step) to 1.9 min (4 steps) on 16 vCPUs (AMD EPYC), summing to 10 min.", "r²SCAN single point with band energies, 3 runs (24 atoms, 96 k-points, bands at 40 k-points, spin-polarised): 69 to 79 s each on 16 vCPUs (AMD EPYC), summing to 3.7 min.", "Together these used 3.7 vCPU-hours."]}}